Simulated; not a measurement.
{"material": "amorphous As₁₅Te₈₅", "family": "infrared chalcogenide glasses", "design": {"base": "Te", "second": "As", "second_percent": 15, "third": null, "third_percent": 0, "fourth": null, "fourth_percent": 0}, "nominal_atomic_percent": {"As": 15.0, "Te": 85.0}, "method": "A learned potential (a NEP) made 4 melts of about 100 atoms at 1400 K. The DFT code then cooled them on r²SCAN+rVV10's own forces, from 1200 to 300 K at 14 K/ps under 0.3 GPa, at Γ, with large-core PAW datasets, a cutoff of 300 eV, a smearing of 0.15 eV, steps of 12 fs and a loose convergence of the electrons. It then relaxed the atoms and the volume at 0 K, with its usual datasets. The load was chosen to bring six trial glasses near their measured densities when a learned potential cooled them. So fast a quench leaves more disorder than a real glass has, and the composition may really crystallise or unmix. The DFT code calculated the cells in r²SCAN+rVV10 at Γ, without spin. A cell counts as relaxed if no force is over 0.15 eV/Å. A learned potential proposes how the ions follow a strain or a field, and directions in which it slides are pinned. That can leave one cell's modulus a fifth too high. The moduli are Voigt's averages, an upper bound. Neighbours are counted within 0.4 Å of the sum of their covalent radii but not across four-membered rings, and their means are over the atoms. The mean bond length averages each kind of bond's median. The formation energy is from the elements' crystals, in the same build and at the same cutoff but on their own k-meshes, with no correction. The electrons' responses are plain r²SCAN's. ε∞ and the Born charges are by perturbation theory, on a shifted 2×2×2 mesh. The spectrum is the DFT code's, of independent electrons on a 2×2×2 mesh, with the empty bands raised by HSE06's shift. Tauc's line is fitted where α is 100,000 to 400,000 per cm. The index is at 1550 nm, from that spectrum alone. The index leaves out the defects' absorption, below the Tauc gap or under 0.25 eV in r²SCAN. From that cut up to the foot of the range of Tauc's fit, or to 0.2 eV above the cut if that is higher, ε₂ is capped by a curve of Tauc's form, (1 − cut/E)², which is scaled to meet the spectrum there, so that ε₂ falls to zero with no step. That shape is a choice. The index's standard error holds the cut and the cap still. A nearly gapless cell's index can be a fifth from the others'. In plain r²SCAN the mean gap of the cells is 0.57 eV at Γ, but 0.40 eV on the spectrum's mesh, so a gap at Γ can overstate a cell's band gap.", "check_against_measurements": "None of these values has been checked against measurements.", "density_g_per_cm3": {"mean": 5.489, "standard_error": 0.032, "cells": 4}, "youngs_modulus_gpa": null, "refractive_index": {"mean": 4.317, "standard_error": 0.08, "cells": 4}, "static_dielectric_constant": {"mean": 26.473, "standard_error": 1.173, "cells": 3}, "tauc_gap_ev": {"mean": 0.757, "standard_error": 0.034, "cells": 4}, "mean_coordination": {"mean": 2.249, "standard_error": 0.008, "cells": 4}, "mean_bond_length_angstrom": {"mean": 2.746, "standard_error": 0.003, "cells": 4}, "formation_energy_ev_per_atom": {"mean": 0.115, "standard_error": 0.002, "cells": 4}, "reuss_lower_bound_on_youngs_modulus_gpa": null, "neighbours": {"As": {"As": {"number": 0.533, "median_distance_angstrom": 2.5}, "Te": {"number": 2.45, "median_distance_angstrom": 2.643}}, "Te": {"As": {"number": 0.43, "median_distance_angstrom": 2.643}, "Te": {"number": 1.69, "median_distance_angstrom": 2.811}}}, "spectrum": {"note": "Near and below the gap it includes the defect states that so fast a quench leaves. There one cell's transition can dominate, and so coarse a mesh can exaggerate it.", "photon_energy_ev": [0.3, 0.8, 1.3, 1.8, 2.3, 2.8, 3.3, 3.8], "epsilon_2": [0.0, 1.38, 8.234, 15.273, 18.421, 17.989, 15.071, 11.56]}, "each_cells_hse06_gap_between_levels_at_gamma_ev": [0.567, 0.823, 0.952, 1.054], "hse06_shift_of_the_spectrum_ev": 0.327, "each_cells_refractive_index": [4.53, 4.25, 4.159, 4.318], "notes_on_the_results": {"why_null": "Values of youngs_modulus_gpa and reuss_lower_bound_on_youngs_modulus_gpa that aren't known to be sound are left out.", "remarks": ["Cell 1 gave no response to a field. Its gap in r²SCAN is under 0.25 eV, at Γ or on a 2×2×2 mesh, which is too narrow for a response to a field.", "HSE06's highest filled and lowest empty levels at Γ may be a defect's.", "HSE06's shift is how much further apart it puts the six levels on each side of the gap, on average, than r²SCAN does.", "Tauc's line is fitted to the cells' mean r²SCAN spectrum of independent electrons, raised by HSE06's shift, where α is 100,000 to 400,000 cm⁻¹.", "The cells that have a spectrum have a mean density of 5.489 g/cm³.", "These cells' mean spectrum absorbs at the index's wavelength (α is about 10,000 cm⁻¹, before any cap), so that figure is the real part.", "The index depends on the place and the shape of its cut. With a linear ramp from 0.2 eV below the cut to 0.2 eV above it, in place of the cap, it would be 4.342."]}, "run_times": ["melt and quench on a learned NEP in LAMMPS, and an anneal on PET-MAD-S 1.6, of which only 4 hot melts are used here, 6 runs (97 to 104 atoms): 638 to 865 s each on 4 vCPUs (Intel Xeon).", "r²SCAN+rVV10 dynamics in the DFT code, for one of a quench's four stages, 16 runs (97 to 104 atoms): 2,196 to 7,435 s each on 16 vCPUs (AMD EPYC, Intel Xeon).", "r²SCAN+rVV10 relaxation, 4 runs (97 to 104 atoms): 117 to 751 s each on 8 vCPUs (AMD EPYC, Intel Xeon).", "r²SCAN+rVV10 elastic constants in the DFT code, with the ions' moves proposed by the learned potential PET-MAD-S 1.6, 4 runs (97 to 104 atoms): 256 to 599 s each on 16 vCPUs (AMD EPYC, Intel Xeon).", "r²SCAN optical spectrum and HSE06 levels in the DFT code, 4 runs (97 to 104 atoms): 190 to 284 s each on 16 vCPUs (Intel Xeon).", "r²SCAN response to a field in the DFT code, 2 runs (97 atoms): 837 to 1,378 s each on 16 vCPUs (Intel Xeon).", "r²SCAN+rVV10 force constants in the DFT code, along moves proposed by the learned potential PET-MAD-S 1.6, 3 runs (97 to 104 atoms): 225 to 320 s each on 16 vCPUs (Intel Xeon).", "r²SCAN response to a field in the DFT code, with no result as it ran out of memory: 407 s on 16 vCPUs (Intel Xeon).", "r²SCAN response to a field in the DFT code (104 atoms): 388 s on 32 vCPUs (AMD EPYC)."]}